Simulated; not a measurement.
{"formula": "C10H9NO4", "space_group": "P-1", "property": "refractive index and optical absorption", "method": {"name": "r²SCAN+rVV10 by independent particles, moved to HSE06's gap, without excitons, local fields, phonons or spin–orbit coupling", "program": "dft", "known_error": "In our tests on three crystals of molecules or rare-gas atoms the refractive index was 6 to 9% too high, partly because their relaxed cells are denser than the measured ones."}, "notes": ["Local fields, which are strong in a molecule or a molecular ion, would lower the index most along its bonds, and can halve the birefringence, though they hardly changed a carbonate's.", "The onsets rest on HSE06's gap, which is too narrow in such crystals, and leave out excitons, which lower a real edge and so take back much of that error, or reverse it. In our two tests, that gap lay 0.3 and 0.4 eV above the measured edge of absorption.", "Coordinates of k are in the reciprocal axes of the conventional cell.", "The remaining notes are on the crystal's structure and ground state.", "In a crystal of molecules, the gap in r²SCAN+rVV10 was typically 35 to 45% narrower than by G₀W₀ in our tests."], "caution": "The crystal's structure or ground state is in some doubt; see the notes after the results.", "structure": {"cell": {"a": 6.941, "b": 8.023, "c": 8.239, "alpha": 75.52, "beta": 81.52, "gamma": 85.45}, "sites": [["C", "2i", 0.1069, 0.2168, 0.3921], ["C", "2i", 0.1736, 0.4538, 0.1443], ["C", "2i", 0.1795, 0.3906, 0.3117], ["C", "2i", 0.1807, 0.7716, 0.1081], ["C", "2i", 0.2295, 0.6244, 0.0451], ["C", "2i", 0.238, 0.9319, 0.0133], ["C", "2i", 0.2648, 0.4747, 0.4256], ["C", "2i", 0.3291, 0.6429, 0.8807], ["C", "2i", 0.3471, 0.9438, 0.8557], ["C", "2i", 0.3913, 0.8021, 0.7864], ["H", "2i", 0.0112, 0.9792, 0.6384], ["H", "2i", 0.0944, 0.7603, 0.2308], ["H", "2i", 0.1296, 0.3684, 0.0742], ["H", "2i", 0.155, 0.5067, 0.5241], ["H", "2i", 0.2019, 0.0459, 0.0609], ["H", "2i", 0.3385, 0.591, 0.3564], ["H", "2i", 0.3692, 0.3843, 0.4931], ["H", "2i", 0.3604, 0.5305, 0.829], ["H", "2i", 0.4688, 0.819, 0.6599], ["O", "2i", 0.044, 0.1342, 0.2927], ["O", "2i", 0.1034, 0.156, 0.5461], ["O", "2i", 0.3554, 0.2384, 0.8126], ["O", "2i", 0.4607, 0.8839, 0.3646], ["N", "2i", 0.4175, 0.1107, 0.761]], "relaxed_in": "r²SCAN+rVV10", "starting_structure": "a measured one from the Crystallography Open Database"}, "values": {"refractive_index_at_long_wavelengths": 1.86, "electronic_permittivity": 3.52, "refractive_index_at_589_nm": 1.97, "refractive_index_at_589_nm_by_polarisation": {"at 17° from a": 1.57, "at 41° from c": 1.92, "at 49° from b": 2.41}, "birefringence_at_long_wavelengths": 0.625, "birefringence_at_589_nm": 0.842, "abbe_number": 8.4, "onset_of_direct_absorption_at_1_per_μm_eV": 3.23, "onset_above_band_gap_eV": 0.08, "onset_of_direct_absorption_at_10_per_μm_eV": 3.27, "direct_absorption_at_589_nm_per_μm": 0, "efficiency_of_an_ideal_solar_cell_0.5_μm_thick_by_direct_absorption_percent": 2.6}, "ground_state": {"method": "r²SCAN+rVV10", "program": "dft", "energy_above_hull_meV_per_atom": 336, "magnetic_order": "none"}, "notes_on_the_results": {"notes": ["Every transition is moved up by 0.77 eV, which makes the least direct gap 3.23 eV, as in HSE06. The band gap in HSE06 is 3.15 eV, and without phonons nothing is absorbed between the two.", "The transition across r²SCAN+rVV10's least direct gap, at a point near k = (0.32, 0.21, 0.1), is weak: its Kane energy 2|p|²/m is 0.78 eV, as a mean over polarisations. The first transition at that point whose mean Kane energy is 1 eV or more lies 2.70 eV higher. But absorption is strong just above that gap, so the transition across the least direct gap doesn't describe the edge.", "Some polarisation reaches 1 per μm at 3.23 eV, and at 3.37 eV all of them do, a spread of 0.14 eV. The first polarisation lies at 33° from b and the last at 30° from a, 87° apart.", "Up to 10 eV, the mean ε₂, smoothed by 0.1 eV, has 6 peaks, of which the lowest in energy and the most prominent are 6.2 at 3.4 eV, 2.9 at 5.3 eV, 2.9 at 6.4 eV and 2.3 at 7.1 eV.", "The mean indices, the absorption, its onsets and the efficiency are from n and k averaged over the three principal polarisations, whose permittivities are the eigenvalues of the complex tensor. The electronic permittivity is the mean of those eigenvalues in the static limit, and so needn't be the mean index squared.", "Sunlight (AM1.5G) offers 1.2 mA/cm² above the band gap of 3.15 eV, of which a film 500 nm thick on a mirror, with no reflection at its front, absorbs 1.0 by direct transitions. With only the radiative loss of a perfect absorber with that gap, a film's efficiency would be 2.6%.", "The remaining notes are on the crystal's structure and ground state.", "Its volume ends 8% smaller and its cell's a ends 6% shorter than in the measured structure from which it began. The calculation leaves out thermal and zero-point expansion."]}, "run_times": {"this_property": ["HSE06 single point with band energies (48 atoms, 24 k-points, bands at 7 k-points): 22 s on 32 vCPUs (AMD EPYC).", "r²SCAN+rVV10 single point with independent-particle optics (48 atoms, 48 k-points, 189 bands, k·p interpolation between the k-points): 51 s on 16 vCPUs (Intel Xeon).", "r²SCAN+rVV10 single point with independent-particle optics (48 atoms, 48 k-points, 1 k-point for the optics, 62 empty bands): 27 s on 16 vCPUs (AMD EPYC).", "Together these used 33 vCPU-minutes."]}}